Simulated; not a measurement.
{"series": "Reduction of M(IV) with 2 × chloride, at a net charge of −1, to M(III), with a proton for each electron", "what_changes": "the element M", "about": "These values are gathered from the members' own records, and the series may have further members that aren't given here. A pair of members is compared in the methods that have both. The methods disagree on it if two put it in opposite orders, each by more than any stated margin, and it's otherwise too close to tell if one is within that margin. Signs are counted likewise. A percentage is null where the mean size is within the margin. Agreement between methods doesn't show that they're right.", "quantities": [{"quantity": "standard potential against the hydrogen electrode, in V, with 12 outer waters", "methods_and_checks": ["Single points in def2-TZVPD and SMD water, with any CCSD(T) in a local approximation (DLPNO) and near its basis limit, on B3LYP-D4's structures and vibrations of the lowest forms that a learned potential proposed, at 25 °C. Any CCSD(T) has ωB97M-V's outer waters. All methods share their arrangements, which scatter by about 6 kJ/mol a solute, so small differences between members may be chance. Against 76 potentials that were measured, or follow from measured constants, ωB97M-V's values with 12 outer waters were 0.20 V off on average (34% of their mean size), with a mean error of +0.12. The other methods' average misses were: PBE0-D3(BJ) 0.19, r²SCAN-D4 0.31, CCSD(T) 0.08 (on 12). Between like-charged cases that differ only in the ion or the ligand, the 104 changes were off by 35% of their measured mean size, and 96% of the 83 of 0.2 V or more had the right sign. Within one oxidation state, the 46 changes were off by 14% of their measured mean size, and 100% of the 35 of 0.2 V or more had the right sign. The check of ωB97M-V, whose marks were 0.3 V, 50% and 85%, was passed."], "members": [{"member": "Ti", "note": "[TiOCl₂(OH)(H₂O)₂]⁻ + H⁺ + e⁻ ⇌ [TiCl₂(OH)₂(H₂O)₂]⁻.", "ωB97M-V": 0.02, "PBE0-D3(BJ)": -0.11, "r²SCAN-D4": -0.6}, {"member": "V", "note": "[VOCl₂(OH)(H₂O)]⁻ + H₂O + H⁺ + e⁻ ⇌ [VCl₂(OH)₂(H₂O)₂]⁻.", "ωB97M-V": 0.67, "PBE0-D3(BJ)": 0.47, "r²SCAN-D4": 0.12}, {"member": "Mo", "note": "[MoCl₂(OH)₃(H₂O)]⁻ + H⁺ + e⁻ ⇌ [MoCl₂(OH)₂(H₂O)₂]⁻.", "ωB97M-V": 0.07, "PBE0-D3(BJ)": 0.02, "r²SCAN-D4": -0.28}], "agreement": {"margin": 0.05, "all methods": {"on_each_member's_sign": {"agree": 1, "disagree": 1, "too_close_to_tell": 1}, "on_each_pair's_order": {"agree": 2, "disagree": 0, "too_close_to_tell": 1}}, "PBE0-D3(BJ) against ωB97M-V": {"on_each_member's_sign": {"agree": 1, "disagree": 0, "too_close_to_tell": 2}, "on_each_pair's_order": {"agree": 2, "disagree": 0, "too_close_to_tell": 1}, "mean_difference": -0.127, "mean_absolute_difference_as_percent_of_the_mean_size": 50.0, "mean_absolute_difference_in_changes_between_members_as_percent_of_their_mean_size": 23.1}, "r²SCAN-D4 against ωB97M-V": {"on_each_member's_sign": {"agree": 1, "disagree": 1, "too_close_to_tell": 1}, "on_each_pair's_order": {"agree": 2, "disagree": 0, "too_close_to_tell": 1}, "mean_difference": -0.507, "mean_absolute_difference_as_percent_of_the_mean_size": 200.0, "mean_absolute_difference_in_changes_between_members_as_percent_of_their_mean_size": 41.5}}}, {"quantity": "standard potential against the hydrogen electrode, in V, with no outer waters", "methods_and_checks": ["Single points in def2-TZVPD and SMD water, with any CCSD(T) in a local approximation (DLPNO) and near its basis limit, on B3LYP-D4's structures and vibrations of the lowest forms that a learned potential proposed, at 25 °C. Each species' form was chosen by ωB97M-V, allowing for outer waters, and so needn't be its lowest without them, or in another method. Against 76 potentials that were measured, or follow from measured constants, ωB97M-V's values with no outer waters were 0.47 V off on average (83% of their mean size), with a mean error of +0.43. The other methods' average misses were: PBE0-D3(BJ) 0.36, r²SCAN-D4 0.27, LC-ωPBE-D3(BJ) 0.44, CCSD(T) 0.29 (on 12). Between like-charged cases that differ only in the ion or the ligand, the 104 changes were off by 29% of their measured mean size, and 99% of the 83 of 0.2 V or more had the right sign. Within one oxidation state, the 46 changes were off by 18% of their measured mean size, and 100% of the 35 of 0.2 V or more had the right sign. The check of ωB97M-V, whose marks were 0.3 V, 50% and 85%, was missed."], "members": [{"member": "Ti", "note": "[TiOCl₂(OH)(H₂O)₂]⁻ + H⁺ + e⁻ ⇌ [TiCl₂(OH)₂(H₂O)₂]⁻.", "ωB97M-V": -0.08, "PBE0-D3(BJ)": -0.23, "r²SCAN-D4": -0.7, "LC-ωPBE-D3(BJ)": -0.05}, {"member": "V", "note": "[VOCl₂(OH)(H₂O)]⁻ + H₂O + H⁺ + e⁻ ⇌ [VCl₂(OH)₂(H₂O)₂]⁻.", "ωB97M-V": 0.33, "PBE0-D3(BJ)": 0.15, "r²SCAN-D4": -0.24, "LC-ωPBE-D3(BJ)": 0.27}, {"member": "Mo", "note": "[MoCl₂(OH)₃(H₂O)]⁻ + H⁺ + e⁻ ⇌ [MoCl₂(OH)₂(H₂O)₂]⁻.", "ωB97M-V": -0.28, "PBE0-D3(BJ)": -0.41, "r²SCAN-D4": -0.69, "LC-ωPBE-D3(BJ)": -0.24}], "agreement": {"margin": 0.05, "all methods": {"on_each_member's_sign": {"agree": 1, "disagree": 1, "too_close_to_tell": 1}, "on_each_pair's_order": {"agree": 2, "disagree": 0, "too_close_to_tell": 1}}, "PBE0-D3(BJ) against ωB97M-V": {"on_each_member's_sign": {"agree": 3, "disagree": 0}, "on_each_pair's_order": {"agree": 3, "disagree": 0}, "mean_difference": -0.153, "mean_absolute_difference_as_percent_of_the_mean_size": 66.7, "mean_absolute_difference_in_changes_between_members_as_percent_of_their_mean_size": 8.2}, "r²SCAN-D4 against ωB97M-V": {"on_each_member's_sign": {"agree": 2, "disagree": 1}, "on_each_pair's_order": {"agree": 2, "disagree": 0, "too_close_to_tell": 1}, "mean_difference": -0.533, "mean_absolute_difference_as_percent_of_the_mean_size": 231.9, "mean_absolute_difference_in_changes_between_members_as_percent_of_their_mean_size": 34.4}, "LC-ωPBE-D3(BJ) against ωB97M-V": {"on_each_member's_sign": {"agree": 2, "disagree": 0, "too_close_to_tell": 1}, "on_each_pair's_order": {"agree": 3, "disagree": 0}, "mean_difference": 0.00333, "mean_absolute_difference_as_percent_of_the_mean_size": 18.8, "mean_absolute_difference_in_changes_between_members_as_percent_of_their_mean_size": 16.4}}}]}